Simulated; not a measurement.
{"subject": "A step of wet etching: the Zn–O bond of Zn(OH)(H₂O)₂–OSn(OH)₃, attacked in water by F⁻, with 3 further water molecules", "context": "The cluster is a free molecule that stands for one site of an oxide of In, Ga, Zn or Sn, such as IGZO or ITO, with no lattice to hold it. A metal starts with at most four neighbours here, fewer than it has in many solids, and so may react far more easily than its film. Its levels include its uptake of water, which is taken to be fast, so they aren't like for like with a nonmetal's. It can take up only the case's own few waters, which it shares with any second metal, so it may still have too few. The etchant is met in ammonium fluoride and buffered HF. Clusters and etchants are crossed systematically, so this needn't be a workable etch, and one step's rate isn't a film's etch rate.", "cluster_smiles": "[OH][Sn]([OH])([OH])[O:2][Zn:1]([OH])(<-[OH2])<-[OH2]", "etchant_smiles": "[F-:3]", "numbered_atoms": "1 is the centre, 2 leaves it, and 3 or an atom like it attacks. Protons on N, O, S and halogens are free to move, so the names are of the starting forms.", "total_charge": -1, "method": {"search": "A learned potential (OrbMol-v2), with a correction for the solvent that we fitted to DFT, searched at random for the complexes, intermediates and saddles, with protons passing directly or by way of the other molecules. It kept only paths on which the named etchant breaks the named bond, though a water may bind the centre too, and which leave the cluster's other bonds whole. So an attack by another of the molecules, on another bond or on a capping group may be faster. It also left out structures with a further bridge to a metal, which can be much lower. Most of that search ran on a quicker network that we taught to copy the potential, which then refined the lowest. A second search tried more of the waters on each metal, and other ways of sharing them and their protons, at the minima and saddles of the likelier paths, and a third did so again at those that then seemed to decide the barrier. DFT converged those that seemed clearly lower, and ωB97M-V chose among them. B3LYP-D4 binds each of a metal's ligands about 10 kJ/mol more weakly than ωB97M-V. That, and its liking for H₃O⁺, were then allowed for in choosing those forms, the paths and the side wells. All structures are closed shells, so no path by way of radicals, or of the solid's own electrons and holes, was searched.", "structures_and_vibrations": "B3LYP-D4 in PySCF, in a C-PCM continuum of water with SMD's radii (but at least 2 Å for metals), then converged the lowest candidates, followed each saddle downhill to both its ends by relaxations in short steps, and gave the vibrations, by differences of its forces. Its basis is def2-SVP on H to F, and def2-TZVP on heavier atoms without the main groups' f functions, with diffuse functions on N, chalcogens and halogens. Every structure, vibration and energy here is from DFT or beyond. ", "energies": "Final energies are single points by PySCF, in the def2-TZVPD basis with density fitting, in SMD's continuum of water at 25 °C, with SMD18's radii for Br and I and at least 2 Å for each metal. Elements past Kr have def2's scalar-relativistic core potentials, and there is no other relativity, no spin–orbit coupling and no counterpoise correction. The second continuum is C-PCM, with 1.2 times the van der Waals radii (1.32 Å for H, and at least 2.4 Å for metals) and no surface tensions. The values in a vacuum are on the same structures. There most ions with two or more negative charges don't bind their last electrons, which only the basis holds in. CCSD(T) is a composite estimate of its basis limit in a vacuum, with ωB97M-V's solvation energy added: Hartree–Fock in quadruple zeta, MP2's correlation extrapolated from triple and quadruple zeta (both by PySCF), and Psi4's DLPNO-CCSD(T) less its local MP2 in triple zeta, with its normal cut-offs, but for a tight one on pairs and looser ones on triples. The bases are jun-cc-pV(n+d)Z for H, B to F and Al to Cl, cc-pwCVnZ for the d block, and aug-cc-pwCVnZ less its highest diffuse shell for the heavier p block, with core potentials from Cu on. The d block's outer cores and the heavier p block's d shells are correlated, and other cores are frozen. On 14 small reactions of ours, the local approximation was 0.014 eV (0.6% of their mean size) from canonical CCSD(T) on average, and at most 0.04 eV (3%), and bound every complex a little too weakly.", "charges_and_bond_orders": "Charges, Wiberg's bond orders (both in intrinsic atomic orbitals) and frontier levels are ωB97M-V's in SMD. Atoms are numbered by their lines in that point's own structure, and angles are in degrees.", "free_energies": "A free energy adds to each method's energy the zero-point and thermal terms of a rigid rotor and harmonic oscillator, with Grimme's free-rotor entropy for soft modes, at 1 mol/L. Each state is the lowest arrangement that was found for it, with no symmetry number or entropy of conformers, so values are for one bond. Changes of conformer and of hydrogen bonds, the moves of protons away from an intermediate's centre or within the reactants' and products' complexes, and a metal's uptake of water are all taken to be fast.", "barriers_and_rates": "The barrier is the largest rise in free energy along the path, from the separate reactants, their complex, or any intermediate that is reached before that rise's top. B3LYP-D4, with estimated thermal terms, judges which minima off the path are so reached. But where such a minimum seemed deep enough to raise the barrier, and its way in lay within about 30 kJ/mol of that top, ωB97M-V at 25 °C settles it for all methods. Every method's barrier is along the path that is lowest by ωB97M-V, which needn't be its own lowest. Rates are Eyring's, with no tunnelling or recrossing. The continuum is that of pure water at 25 °C at every temperature, which is a rough stand-in for a hot or concentrated bath, and its own entropy is counted in the energy. Bringing molecules together costs a gas's entropy here, so a barrier from the separate reactants probably grows too fast with temperature, by roughly 15 kJ/mol in 100 K, and these rates give no reliable activation energy."}, "known_errors": "These calculations missed their check against measurements, in every method. On 31 measured rates of molecules in water, ωB97M-V's barriers are 13 kJ/mol (17%) off on average, which is over a hundredfold in rate. It orders 49 of 53 clearly different pairs of molecules' rates rightly, but its differences are about as far off as the measured ones are large. Against 19 etch rates of Si, Ge and their compounds, each taken as one site's barrier, it's 27 kJ/mol (30%) off, and orders only 16 of 21 clear pairs rightly, so it doesn't predict selectivities. Its 22 activation energies are 30 kJ/mol (51%) too low on average. No molecule tested an oxidation, fluoride's attack on Si, or any bond of Si or Ge but Si–O, and nothing tested HfO₂, ZrO₂, a low-k film or any III–V compound but AlN. For metals, ωB97M-V's barriers are 15 kJ/mol (29%) too low on average for eight exchanges on dissolved Al and Ga. Against nine etch rates of metals' oxides they are 44 (54%) too low, and order only 8 of 14 clear pairs rightly. In our own tests, three new searches in place of the one, with an earlier and less thorough way of following them up, moved 102 barriers by 4 kJ/mol (6%) on average, 13 of them by over 10, and by at most 26. Converging and vibrating the structures again in a triple-zeta basis on every atom moved 21 smaller cases' barriers by 1.2 kJ/mol (1.4%) on average, and by at most 4. The forces leave out the grid's response. Adding it, on a finer grid, moved 34 structures' free energies by 0.3 kJ/mol on average (0.4% of a typical barrier), and by at most 3.", "separate_reactants": {"about": "The zero of every level is the cluster alone at 1 mol/L, and the etchant together with its waters at 1 mol/L, each in the continuum. Its metal has taken up no more water there, so the other levels include any that it then binds.", "cluster": {"centre": "Zn2", "centre's_charge": 1.55, "centre's_neighbours": [{"atoms": "Zn2–O5", "group": "O(Sn), which leaves", "length_ang": 1.94, "bond_order": 0.2, "charge": -1.22, "hydrogen_bonds_accepted": 0}, {"atoms": "Zn2–O1", "group": "OH", "length_ang": 1.889, "bond_order": 0.28, "charge": -1.2, "hydrogen_bonds_accepted": 0, "angle_from_the_leaving_atom": 133}, {"atoms": "Zn2–O3", "group": "OH₂", "length_ang": 2.127, "bond_order": 0.11, "charge": -0.83, "hydrogen_bonds_accepted": 0, "angle_from_the_leaving_atom": 100}, {"atoms": "Zn2–O4", "group": "OH₂", "length_ang": 2.114, "bond_order": 0.1, "charge": -0.83, "hydrogen_bonds_accepted": 0, "angle_from_the_leaving_atom": 101}], "highest_filled_eV": -10.259, "lowest_empty_eV": -0.176}, "etchant_with_its_waters": {"molecules": "F⁻ + 3 H₂O", "highest_filled_eV": -11.043, "imaginary_modes_counted_as_real_per_cm": ["44i"]}}, "mechanism": "binding first: the metal takes a new group, beside its waters or in place of one, and the bond breaks afterwards", "lowest_path_found": [{"point": "the reactants' complex", "molecules": "SnZnH₁₄O₁₀ + F⁻", "free_energy_at_25_C_kJ_per_mol": {"ωB97M-V": -83.6, "PBE0-D3(BJ)": -72.2, "r²SCAN-D4": -95.8, "LC-ωPBE-D3(BJ)": -76.9, "ωB97M-V in C-PCM": -100.9}, "energy_without_thermal_terms_by_ωB97M-V_kJ_per_mol": -160.6, "centre": "Zn6", "centre's_charge": 1.57, "centre's_neighbours": [{"atoms": "Zn6–O5", "group": "OH(Sn), which leaves", "length_ang": 2.041, "bond_order": 0.14, "charge": -1.0, "hydrogen_bonds_accepted": 0}, {"atoms": "Zn6–O7", "group": "OH₂", "length_ang": 2.052, "bond_order": 0.14, "charge": -0.86, "hydrogen_bonds_accepted": 0, "angle_from_the_leaving_atom": 89}, {"atoms": "Zn6–O8", "group": "OH₂", "length_ang": 2.058, "bond_order": 0.14, "charge": -0.86, "hydrogen_bonds_accepted": 0, "angle_from_the_leaving_atom": 91}, {"atoms": "Zn6–O12", "group": "OH₂", "length_ang": 2.146, "bond_order": 0.12, "charge": -0.85, "hydrogen_bonds_accepted": 0, "angle_from_the_leaving_atom": 178}, {"atoms": "Zn6–O13", "group": "OH₂", "length_ang": 2.062, "bond_order": 0.14, "charge": -0.86, "hydrogen_bonds_accepted": 0, "angle_from_the_leaving_atom": 92}]}, {"point": "saddle 1", "what": "Between the two ends of its descents, Zn6–F10 forms.", "unstable_mode_per_cm": "119i", "that_mode_mostly_changes": ["Zn6–F10"], "free_energy_at_25_C_kJ_per_mol": {"ωB97M-V": -67.4, "PBE0-D3(BJ)": -55.8, "r²SCAN-D4": -81.3, "LC-ωPBE-D3(BJ)": -59.3, "ωB97M-V in C-PCM": -86.8}, "energy_without_thermal_terms_by_ωB97M-V_kJ_per_mol": -155.5, "centre": "Zn6", "centre's_charge": 1.57, "centre's_neighbours": [{"atoms": "Zn6–O5", "group": "OH(Sn), which leaves", "length_ang": 1.964, "bond_order": 0.17, "charge": -1.01, "hydrogen_bonds_accepted": 0}, {"atoms": "Zn6–O7", "group": "OH₂", "length_ang": 2.026, "bond_order": 0.16, "charge": -0.84, "hydrogen_bonds_accepted": 0, "angle_from_the_leaving_atom": 125}, {"atoms": "Zn6–O8", "group": "OH₂", "length_ang": 2.029, "bond_order": 0.16, "charge": -0.88, "hydrogen_bonds_accepted": 0, "angle_from_the_leaving_atom": 106}, {"atoms": "Zn6–F10", "group": "F", "length_ang": 2.495, "bond_order": 0.04, "charge": -0.77, "hydrogen_bonds_accepted": 2, "angle_from_the_leaving_atom": 81}, {"atoms": "Zn6–O13", "group": "OH₂", "length_ang": 2.051, "bond_order": 0.14, "charge": -0.85, "hydrogen_bonds_accepted": 0, "angle_from_the_leaving_atom": 94}]}, {"point": "intermediate 1", "what": "an intermediate with the bond whole, and a new group other than water on the metal", "molecules": "SnZnH₁₂O₉F⁻ + H₂O", "free_energy_at_25_C_kJ_per_mol": {"ωB97M-V": -97.7, "PBE0-D3(BJ)": -83.1, "r²SCAN-D4": -106.9, "LC-ωPBE-D3(BJ)": -88.4, "ωB97M-V in C-PCM": -120.6}, "energy_without_thermal_terms_by_ωB97M-V_kJ_per_mol": -178.7, "centre": "Zn6", "centre's_charge": 1.57, "centre's_neighbours": [{"atoms": "Zn6–O5", "group": "OH(Sn), which leaves", "length_ang": 2.003, "bond_order": 0.16, "charge": -1.0, "hydrogen_bonds_accepted": 0}, {"atoms": "Zn6–O7", "group": "OH₂", "length_ang": 2.161, "bond_order": 0.1, "charge": -0.85, "hydrogen_bonds_accepted": 0, "angle_from_the_leaving_atom": 87}, {"atoms": "Zn6–O8", "group": "OH₂", "length_ang": 2.192, "bond_order": 0.1, "charge": -0.83, "hydrogen_bonds_accepted": 0, "angle_from_the_leaving_atom": 87}, {"atoms": "Zn6–F10", "group": "F", "length_ang": 1.913, "bond_order": 0.18, "charge": -0.88, "hydrogen_bonds_accepted": 0, "angle_from_the_leaving_atom": 135}, {"atoms": "Zn6–O13", "group": "OH₂", "length_ang": 2.075, "bond_order": 0.12, "charge": -0.86, "hydrogen_bonds_accepted": 0, "angle_from_the_leaving_atom": 107}]}, {"point": "saddle 2", "what": "Between the two ends of its descents, Zn6–O5 breaks.", "unstable_mode_per_cm": "97i", "that_mode_mostly_changes": ["O5–Zn6"], "free_energy_at_25_C_kJ_per_mol": {"ωB97M-V": -59.2, "PBE0-D3(BJ)": -48.1, "r²SCAN-D4": -71.4, "LC-ωPBE-D3(BJ)": -50.8, "ωB97M-V in C-PCM": -78.7}, "energy_without_thermal_terms_by_ωB97M-V_kJ_per_mol": -142.5, "centre": "Zn6", "centre's_charge": 1.58, "centre's_neighbours": [{"atoms": "Zn6–O5", "group": "OH(Sn), which leaves", "length_ang": 2.615, "bond_order": 0.04, "charge": -0.93, "hydrogen_bonds_accepted": 1}, {"atoms": "Zn6–O7", "group": "OH₂", "length_ang": 2.007, "bond_order": 0.17, "charge": -0.88, "hydrogen_bonds_accepted": 0, "angle_from_the_leaving_atom": 80}, {"atoms": "Zn6–O8", "group": "OH₂", "length_ang": 2.026, "bond_order": 0.14, "charge": -0.87, "hydrogen_bonds_accepted": 0, "angle_from_the_leaving_atom": 87}, {"atoms": "Zn6–F10", "group": "F", "length_ang": 1.913, "bond_order": 0.17, "charge": -0.89, "hydrogen_bonds_accepted": 0, "angle_from_the_leaving_atom": 161}, {"atoms": "Zn6–O13", "group": "OH₂", "length_ang": 2.08, "bond_order": 0.13, "charge": -0.83, "hydrogen_bonds_accepted": 0, "angle_from_the_leaving_atom": 65}]}, {"point": "the products' complex", "molecules": "SnH₆O₆²⁻ + ZnH₆O₃F⁺ + H₂O", "free_energy_at_25_C_kJ_per_mol": {"ωB97M-V": -76.2, "PBE0-D3(BJ)": -70.7, "r²SCAN-D4": -89.6, "LC-ωPBE-D3(BJ)": -73.2, "ωB97M-V in C-PCM": -92.2}, "energy_without_thermal_terms_by_ωB97M-V_kJ_per_mol": -152.8, "centre": "Zn6", "centre's_charge": 1.58, "centre's_neighbours": [{"atoms": "Zn6–O5", "group": "OH(Sn), which leaves", "length_ang": 3.662, "bond_order": 0, "charge": -0.9, "hydrogen_bonds_accepted": 1}, {"atoms": "Zn6–O7", "group": "OH₂", "length_ang": 2.0, "bond_order": 0.16, "charge": -0.89, "hydrogen_bonds_accepted": 0}, {"atoms": "Zn6–O8", "group": "OH₂", "length_ang": 2.014, "bond_order": 0.15, "charge": -0.87, "hydrogen_bonds_accepted": 0}, {"atoms": "Zn6–F10", "group": "F", "length_ang": 1.882, "bond_order": 0.2, "charge": -0.87, "hydrogen_bonds_accepted": 0}, {"atoms": "Zn6–O13", "group": "OH₂", "length_ang": 2.025, "bond_order": 0.14, "charge": -0.86, "hydrogen_bonds_accepted": 0}]}], "barrier": {"at_25_C_kJ_per_mol": {"ωB97M-V": 38.5, "PBE0-D3(BJ)": 35.0, "r²SCAN-D4": 35.5, "LC-ωPBE-D3(BJ)": 37.6, "ωB97M-V in C-PCM": 41.9}, "range_over_the_methods_kJ_per_mol": 6.9, "that_range_as_percent_of_ωB97M-V's_barrier": 18, "by_ωB97M-V_it_runs": "from intermediate 1 to saddle 2", "its_parts_by_ωB97M-V_kJ_per_mol": {"energy_in_a_vacuum": 40.8, "the_continuum": -4.6, "zero_point_energy": -0.4, "thermal_enthalpy": -3.2, "minus_T_times_entropy": 5.9}, "the_same_rise_by_the_structures'_B3LYP-D4_kJ_per_mol": 38.5}, "rates": [{"celsius": 25, "barrier_by_ωB97M-V_kJ_per_mol": 38.5, "log10_of_the_rate_per_second_with_1_mol_per_L_of_etchant": {"ωB97M-V": 6.1, "PBE0-D3(BJ)": 6.7, "r²SCAN-D4": 6.6, "LC-ωPBE-D3(BJ)": 6.2, "ωB97M-V in C-PCM": 5.5}}, {"celsius": 80, "barrier_by_ωB97M-V_kJ_per_mol": 39.6, "log10_of_the_rate_per_second_with_1_mol_per_L_of_etchant": {"ωB97M-V": 7.0, "PBE0-D3(BJ)": 7.5, "r²SCAN-D4": 7.5, "LC-ωPBE-D3(BJ)": 7.1, "ωB97M-V in C-PCM": 6.5}}], "net_reaction": {"about": "That bond's reaction with the neutral reagent, between separate molecules in the continuum with no explicit water, each at 1 mol/L but for water, which is pure. Against eight measured equilibria, ωB97M-V's net reactions are 28 kJ/mol (109%) too favourable for the four in which HF replaces a borate's OH, and 6 (47%) off on average for the rest. Against the NBS tables (Wagman et al., J. Phys. Chem. Ref. Data 11, Suppl. 2, 1982), ωB97M-V in SMD hydrates a lone HF 14 kJ/mol (43%) too weakly, and a water 4 kJ/mol (16%) too strongly, which by itself makes the side with HF too high.", "smiles": "F + [OH][Zn](<-[OH2])(<-[OH2])[O][Sn]([OH])([OH])[OH] >> [OH][Sn]([OH])([OH])[OH] + [OH][Zn](<-[OH2])(<-[OH2])[F]", "free_energy_at_25_C_kJ_per_mol": {"ωB97M-V": -55.0, "PBE0-D3(BJ)": -50.2, "r²SCAN-D4": -49.7, "LC-ωPBE-D3(BJ)": -56.8, "CCSD(T)": -50.6, "ωB97M-V in C-PCM": -45.5}, "energy_without_thermal_terms_by_ωB97M-V_kJ_per_mol": -18.6}, "starts_in_the_search": 10526, "series": ["Zn(OH)(H₂O)₂ bound to a metal through O, in which what changes is the group that leaves", "Zn(OH)(H₂O)₂–OSn(OH)₃ with each etchant"], "structures_ang": {"the separate cluster": ["O 1.098 -1.063 3.352", "Zn 0.649 -0.524 1.598", "O 0.234 1.559 1.479", "O -1.304 -1.234 1.210", "O 1.498 -0.805 -0.123", "Sn 0.524 -0.113 -1.642", "O 1.264 -0.214 -3.478", "O -1.283 -0.991 -1.502", "O 0.291 1.840 -1.240", "H 2.000 -0.791 3.575", "H 0.158 1.841 0.530", "H -0.598 1.819 1.905", "H -2.008 -0.744 1.663", "H -1.501 -1.165 0.239", "H 1.357 -1.136 -3.773", "H -1.971 -0.546 -2.026", "H -0.407 2.266 -1.766"], "the reactants' complex": ["O -0.033 -2.324 -0.804", "Sn 1.809 -1.406 -0.349", "O 3.438 -0.189 0.050", "O 1.451 -0.132 -1.982", "O 0.655 -0.103 0.900", "Zn -1.035 0.912 0.374", "O -1.963 -0.882 0.014", "O -0.078 1.776 -1.231", "O 2.865 -2.767 -1.493", "F -3.276 3.087 2.060", "O 2.146 -2.672 1.250", "O -2.854 1.933 -0.128", "O -1.107 1.905 2.179", "H -0.053 -3.222 -0.439", "H 3.955 -0.577 0.772", "H 0.999 -0.617 -2.688", "H -2.658 -0.838 -0.660", "H 1.274 0.491 1.351", "H 0.544 1.046 -1.606", "H -1.240 -1.530 -0.333", "H -0.658 2.054 -1.956", "H 1.661 -2.346 2.023", "H -1.017 1.333 2.956", "H -2.747 2.572 -0.850", "H -3.130 2.469 0.690", "H 3.048 -2.388 -2.365", "H -1.997 2.412 2.264"], "saddle 1": ["O -1.261 -0.556 1.519", "Sn 0.745 -1.124 1.261", "O 0.071 -2.637 -0.041", "O 2.736 -1.657 1.145", "O 0.964 -0.114 -0.633", "Zn -0.656 0.461 -1.585", "O -0.689 1.386 -3.388", "O -1.873 1.259 -0.172", "O 0.570 -2.268 2.965", "F 0.653 2.580 -1.729", "O 0.083 2.895 0.821", "O 1.135 0.707 2.165", "O -1.343 -1.453 -1.847", "H -1.830 -1.332 1.403", "H -0.366 -3.344 0.459", "H 3.108 -1.359 0.301", "H -0.139 2.130 -2.974", "H 1.508 0.682 -0.529", "H 0.501 2.128 1.290", "H 2.091 0.812 2.280", "H 1.386 -2.770 3.109", "H -1.349 2.010 0.212", "H -0.861 -2.016 -1.136", "H 0.415 2.846 -0.112", "H -1.550 1.761 -3.638", "H -2.294 -1.568 -1.696", "H -1.757 0.538 0.548"], "intermediate 1": ["O 2.583 0.539 2.495", "Sn 0.782 0.351 1.503", "O 0.820 2.378 1.004", "O 1.747 -0.012 -0.323", "O -1.114 0.262 0.496", "Zn -1.426 0.641 -1.446", "O -0.773 2.661 -1.040", "O -2.030 -1.457 -1.641", "O -0.236 0.672 3.276", "F -2.922 1.208 -2.495", "O 0.704 -1.725 1.698", "O -0.145 -2.972 -0.484", "O 0.358 0.267 -2.436", "H 2.887 -0.334 2.786", "H 0.502 2.908 1.751", "H 2.568 0.500 -0.362", "H 0.991 0.134 -1.635", "H -2.150 -1.749 -2.557", "H -1.327 -2.050 -1.251", "H -0.288 3.065 -1.775", "H -1.185 0.743 3.093", "H 0.180 -1.965 2.478", "H -0.127 2.627 -0.260", "H 0.176 -2.504 0.346", "H 0.638 -3.040 -1.051", "H -1.553 -0.566 0.740", "H 0.340 -0.580 -2.908"], "saddle 2": ["O 1.503 0.920 3.162", "Sn 0.745 -0.050 1.501", "O -1.256 0.301 2.069", "O 0.725 1.767 0.426", "O -0.192 -1.130 -0.047", "Zn -1.701 0.284 -1.647", "O 0.070 1.168 -1.975", "O -2.499 1.130 0.012", "O 2.574 -0.322 0.519", "F -2.773 0.774 -3.154", "O 0.943 -1.771 2.628", "O 2.213 -0.492 -2.122", "O -2.283 -1.697 -1.389", "H 1.700 1.840 2.929", "H -1.292 0.919 2.814", "H 0.032 2.344 0.780", "H -2.119 -2.280 -2.148", "H -3.446 0.950 0.113", "H -2.039 0.812 0.885", "H 0.801 0.528 -2.190", "H 3.002 -1.125 0.855", "H 0.558 -2.513 2.139", "H 0.346 1.493 -1.041", "H 2.981 -0.131 -2.588", "H 2.433 -0.425 -1.145", "H 0.499 -1.460 -0.641", "H -1.525 -1.834 -0.748"], "the products' complex": ["O 0.483 0.368 3.098", "Sn 1.071 -0.446 1.280", "O -0.854 -1.215 0.953", "O 0.502 1.345 0.276", "O 1.494 -1.404 -0.537", "Zn -1.341 -0.150 -2.487", "O -2.368 -0.107 -0.771", "O -0.177 -1.790 -2.382", "O 2.971 0.396 1.300", "F -2.355 -0.005 -4.066", "O 1.695 -2.152 2.277", "O -1.993 2.312 0.402", "O 0.033 1.316 -2.234", "H 0.069 1.232 2.950", "H -1.326 -1.245 1.799", "H 1.161 2.029 0.471", "H 0.297 1.336 -1.239", "H 0.518 -1.660 -1.614", "H -0.655 -2.611 -2.192", "H -2.415 0.817 -0.412", "H 3.559 -0.165 1.827", "H 1.602 -2.024 3.233", "H -1.786 -0.588 -0.067", "H -2.319 2.311 1.314", "H -1.044 2.008 0.460", "H 2.328 -1.076 -0.904", "H 0.850 1.171 -2.736"]}, "run_times": ["search by a learned potential (OrbMol-v2) plus a model of solvation (27 atoms): 923 s on 32 vCPUs (AMD EPYC).", "convergence of saddles, with the descents to their ends, by B3LYP-D4 in C-PCM water, in PySCF, 3 runs (27 atoms): 516 to 845 s each on 16 vCPUs (AMD EPYC, Intel Xeon).", "relaxation of the lowest candidates by B3LYP-D4 in C-PCM water, in PySCF, 4 runs (27 atoms): 441 to 625 s each on 16 vCPUs (AMD EPYC, Intel Xeon).", "search by a learned potential (OrbMol-v2) plus a model of solvation, 5 runs (10 to 27 atoms): 97 to 1,462 s each on 16 vCPUs (AMD EPYC, Intel Xeon).", "vibrations by B3LYP-D4 in C-PCM water, in PySCF, 5 runs (27 atoms): 675 to 921 s each on 32 vCPUs (AMD EPYC, Intel Xeon).", "def2-TZVPD single points in PySCF, in four functionals in SMD water, and in ωB97M-V also in C-PCM and a vacuum, 7 runs (27 atoms): 619 to 767 s each on 8 vCPUs (AMD EPYC, Intel Xeon).", "relaxation of the lowest candidates by B3LYP-D4 in C-PCM water, in PySCF (17 atoms): 304 s on 8 vCPUs (AMD EPYC).", "vibrations by B3LYP-D4 in C-PCM water, in PySCF (17 atoms): 449 s on 16 vCPUs (AMD EPYC).", "relaxation of the lowest candidates by B3LYP-D4 in C-PCM water, in PySCF, 4 runs (2 to 10 atoms): 12 to 272 s each on 4 vCPUs (AMD EPYC, Intel Xeon).", "vibrations by B3LYP-D4 in C-PCM water, in PySCF, 4 runs (2 to 10 atoms): 7 to 154 s each on 4 vCPUs (AMD EPYC, Intel Xeon).", "search by a learned potential (OrbMol-v2) plus a model of solvation, 3 runs (2 to 10 atoms): 11 to 288 s each on 4 vCPUs (AMD EPYC).", "def2-TZVPD single points in PySCF, in four functionals in SMD water, and in ωB97M-V also in C-PCM and a vacuum, 5 runs (2 to 17 atoms): 11 to 752 s each on 4 vCPUs (AMD EPYC, Intel Xeon)."]}